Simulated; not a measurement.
{"formula": "Cu2TiS3", "space_group": "P2_1/m", "property": "one free layer's structure and bands, and the energy to peel it off the crystal", "method": {"name": "r²SCAN+rVV10, with HSE06 for the gap that is marked so", "program": "dft", "known_error": "In our tests its exfoliation energies lay within the wide scatter of measurements for three crystals and 35% under the one measurement for a fourth, the gaps of 11 monolayers were on average a fifth narrower than tunnelling spectra give on a substrate (which itself narrows them), and the ionisation energies of three dichalcogenides were within 0.15 eV of the usual values on a substrate, so that with the narrow gaps their affinities came out 0.4 to 0.6 eV too large, while wide-gap BN's ionisation energy was 1.5 eV too small. Those tests were all without HSE06."}, "notes": ["X lies along the layer's a, and Y along its b.", "The layer's values leave out spin–orbit coupling.", "The shortest contact between the crystal's layers is S–S.", "The layer was relaxed with about 14 Å of vacuum between its images, keeping its symmetry, and wasn't tested for distortions or unstable vibrations. Its cell is converged to about 0.3% by its stress, with any steps made between relaxations in fixed cells.", "The space group and the ground state are the bulk crystal's, as are the sizes of the errors in the later notes, though their warnings about the method hold for the layer too.", "The remaining notes are on the crystal's structure and ground state.", "r²SCAN+rVV10 puts Cu's and Ag's filled d levels too high, so such a compound's gap is typically 0.6 to 1.1 eV too narrow, and can close."], "caution": "Some of these results are doubtful; see the notes after them.", "values": {"exfoliation_energy_meV_per_Å2": 19.9, "exfoliation_energy_meV_per_atom": 62, "layer_band_gap_eV": 0.52, "layer_gap_is_direct": null, "layer_least_direct_gap_eV": 0.54, "layer_least_direct_gap_at": "Γ", "layer_band_gap_hse06_eV": 1.26, "layer_ionisation_energy_eV": 5.56, "layer_electron_affinity_eV": 5.04, "layer_magnetic_order": "none", "layer_thickness_between_outermost_nuclei_Å": 3.1, "layer_strain_when_freed_percent": {"least": -0.2, "greatest": -0.1}, "layer_spacing_in_the_crystal_Å": 5.75, "shortest_contact_between_layers_Å": 3.48}, "structure": {"free_layer": {"layer_group_in_its_standard_setting": "p2_1/m11", "cell": {"a": 3.476, "b": 10.68, "gamma": 90.0}, "columns": ["element", "x", "y", "height_Å"], "atoms": [["Cu", 0.75, 0.9668, -0.881], ["Cu", 0.75, 0.5858, -0.128], ["Cu", 0.25, 0.4142, 0.128], ["Cu", 0.25, 0.0332, 0.881], ["Ti", 0.75, 0.2179, -0.259], ["Ti", 0.25, 0.7821, 0.259], ["S", 0.25, 0.0968, -1.549], ["S", 0.75, 0.7594, -1.437], ["S", 0.75, 0.4005, -1.38], ["S", 0.25, 0.5995, 1.38], ["S", 0.25, 0.2406, 1.437], ["S", 0.75, 0.9032, 1.549]], "relaxed_in": "r²SCAN+rVV10"}, "bulk_crystal": {"cell": {"a": 6.623, "b": 3.481, "c": 9.39, "beta": 98.12}, "sites": [["Cu", "2e", 0.0766, 0.25, 0.4182], ["Cu", "2e", 0.6078, 0.25, 0.0771], ["Ti", "2e", 0.2399, 0.25, 0.7075], ["S", "2e", 0.5592, 0.25, 0.8272], ["S", "2e", 0.722, 0.25, 0.4802], ["S", "2e", 0.941, 0.25, 0.1789]], "relaxed_in": "r²SCAN+rVV10", "starting_structure": "a calculated one from the Alexandria database"}}, "ground_state": {"method": "r²SCAN+rVV10", "program": "dft", "energy_above_hull_meV_per_atom": 80, "magnetic_order": "none"}, "notes_on_the_results": {"notes": ["The layer's gap comes out indirect, with its valence top at Y and its conduction bottom at Γ, but by under 0.1 eV, too little for the method to settle.", "In HSE06, by the DFT code, at the same positions and without spin–orbit coupling, the layer's gap is 1.26 eV, direct or nearly so. The crystal's gap in HSE06 is 1.22 eV.", "The remaining notes are on the crystal's structure and ground state.", "Another structure of this formula, one built by analogy with a form of Cu₂TiTe₃, in space group C2/m, lies 65 meV per atom below the crystal."]}, "run_times": {"this_property": ["r²SCAN+rVV10 single point, 8 runs (12 atoms, 189 k-points): 7 to 13 s each on 16 vCPUs (AMD EPYC), summing to 83 s.", "r²SCAN+rVV10 single point, 2 runs (12 atoms, 27 k-points, cell with vacuum): 8 to 12 s each on 4 vCPUs (AMD EPYC).", "r²SCAN+rVV10 relaxation in a fixed cell, 4 runs (12 atoms, 27 k-points, cell with vacuum): from 9 s (4 steps) to 39 s (7 steps) on 16 vCPUs, summing to 70 s.", "r²SCAN+rVV10 single point with band energies, 2 runs (12 atoms, 27 k-points, cell with vacuum): 11 s (bands at 40 k-points) and 17 s (bands at 80 k-points) on 16 vCPUs (AMD EPYC).", "HSE06 single point with band energies (12 atoms, 24 k-points, bands at 2 k-points, cell with vacuum): 23 s on 32 vCPUs (AMD EPYC).", "HSE06 single point with band energies (12 atoms, 72 k-points, bands at 4 k-points): 32 s on 16 vCPUs (AMD EPYC).", "Together these used 70 vCPU-minutes."]}}